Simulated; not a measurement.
{"formula": "ZrCr2CP", "space_group": "Cmcm", "property": "orbital make-up of the electronic states", "method": {"name": "r²SCAN, with Löwdin's projections of the states", "program": "our DFT code", "known_error": "In our tests on 61 crystals, our DFT code and VASP agreed within 0.05 eV on a centre and 1 point on a share nine times in ten, but another choice of orbitals often changes a share by 10 to 60% of itself, and typically moves a centre by 0.1 eV, or by 0.3 for an early metal's d and 0.7 for a metal's p."}, "notes": ["Our DFT code projects the states on free atoms' orbitals, made orthogonal by Löwdin's method, and our own script averages over energy, so counts and shares are approximate.", "A shell's centre is the mean energy of the middle 80% of its filled states, over all its element's atoms, and its marks are the means around their 10% and 90% points. Its count includes its share of the bonds, so a formally empty shell has one too.", "Energies are from the Fermi level, and states are counted down to −17 eV. A shell may have gaps between its marks, so its centre is a mean and needn't be a level. Weight in a distant band can pull a mark far out, and the centre too.", "Densities of states are of both spins, and are converged to about 5%, except beside narrow peaks and in dips. Those at the Fermi level are averaged over about 0.1 eV, so beside a steep edge they take in its tail.", "The rest of the states lies in shells that aren't named, such as most elements' outer s, or in no orbital, as between the atoms. Most metals' empty p shells aren't projected on, so their neighbours' counts and shares take in part of that weight.", "The remaining notes are on the crystal's structure and ground state.", "r²SCAN puts the magnetic metals Cr, Fe and Co too low in energy beside many of their compounds, so one that has been made can seem unstable, most of all where that element is among its competing phases.", "r²SCAN can give a metal moments that are too large, or that the real one lacks, and can choose the wrong order."], "caution": "The crystal's structure or ground state is in some doubt; see the notes after the results.", "values": {"filled_shells": {"Zr 4d": {"electrons_per_atom": 2.9, "centre_eV": null, "lower_mark_eV": null, "upper_mark_eV": -0.6}, "Cr 3d": {"electrons_per_atom": 5.3, "centre_eV": -2.62, "lower_mark_eV": -6.2, "upper_mark_eV": -0.6}, "C 2p": {"electrons_per_atom": 3.3, "centre_eV": -4.03, "lower_mark_eV": -5.7, "upper_mark_eV": -2.3}, "P 3p": {"electrons_per_atom": 3.6, "centre_eV": -5.23, "lower_mark_eV": -6.6, "upper_mark_eV": -3.1}}, "states_at_the_fermi_level_per_eV_per_atom": 0.41, "mean_states_per_eV_per_atom_in_ranges_from_the_fermi_level": {"−1.5 to 0 eV": 0.56, "−0.3 to 0 eV": 0.4, "0 to 0.3 eV": 0.54, "0 to 1.5 eV": 0.73}, "shares_at_the_fermi_level_percent": {"Cr 3d": 67, "Zr 4d": 22, "P 3p": 3, "C 2p": 3, "the rest": 5}, "states_at_the_fermi_level_per_eV_per_atom_of_its_element": {"Zr 4d": 0.46, "Cr 3d": 0.68, "C 2p": 0.061, "P 3p": 0.068}}, "structure": {"cell": {"a": 3.513, "b": 10.516, "c": 6.847}, "sites": [["Zr", "4c", 0, 0.4612, 0.25], ["Cr", "8f", 0, 0.1724, 0.0609], ["C", "4a", 0, 0, 0], ["P", "4c", 0, 0.7398, 0.25]], "relaxed_in": "r²SCAN", "starting_structure": "a calculated one from the Alexandria database"}, "ground_state": {"method": "r²SCAN", "program": "our DFT code", "energy_above_hull_meV_per_atom": 43, "magnetic_order": "ferrimagnetic"}, "notes_on_the_results": {"notes": ["Part of Zr 4d lies far down, among the s bands, which pull its lower mark down to −8.8 eV, and can pull its centre too, which comes out at −3.27 eV, so neither is given as a value.", "Within 1.5 eV of the Fermi level the density of states, per eV and atom and averaged over about 0.1 eV, is highest (0.93) at +1.25 eV. Within 1.5 eV of the Fermi level it is lowest (0.37) at −0.10 eV.", "The remaining notes are on the crystal's structure and ground state.", "In its magnetic order, a distortion strains the crystal by up to 0.2% and shifts atoms by up to 0.05 Å, which is averaged out in the structure that is given."]}, "run_times": {"this_property": ["Our DFT code, r²SCAN single point with density of states (10 atoms, 605 k-points, 4,000-point k-mesh for the density of states, spin-polarised): 4.0 min on 16 vCPUs (AMD EPYC)."]}}